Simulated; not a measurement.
{"formula": "ScPt2", "space_group": "I4_1/amd", "property": "electric field gradients and quadrupole couplings", "method": {"name": "r²SCAN", "program": "dft", "known_error": "These runs use's own PAW data, which differ from the ground state's."}, "notes": ["The gradients are for atoms at rest. Vzz is the tensor's principal value of largest size. A coupling is the size of eQVzz/h, for the isotope's tabulated quadrupole moment Q (Stone, IAEA, INDC(NDS)-0833, 2021). A site's number counts its element's sites in the structure's order.", "Spin–orbit coupling is left out, which can move the gradients at and beside Pt. In our tests it moved some heavy elements' by next to nothing, and Bi's in Bi₂Se₃ by over half."], "caution": "Some of these results are doubtful; see the notes after them.", "values": {"sites": {"Sc": {"Vzz_1e21_V_per_m2": -1.31, "asymmetry": 0.3, "isotope": "45Sc", "quadrupole_coupling_size_MHz": 6.97, "highest_NQR_line_MHz": 1.48}, "Pt1": {"Vzz_1e21_V_per_m2": -9.48, "asymmetry": 0.74, "Vzz_axis": "at right angles to c"}, "Pt2": {"Vzz_1e21_V_per_m2": -12.4, "asymmetry": 0.9, "Vzz_axis": "along c"}}}, "structure": {"origin_choice": 2, "cell": {"a": 3.963, "c": 24.909}, "sites": [["Sc", "8e", 0, 0.25, 0.2982], ["Pt", "8e", 0, 0.25, 0.1242], ["Pt", "8e", 0, 0.25, 0.7912]], "relaxed_in": "r²SCAN", "starting_structure": "a calculated one, made by putting other elements into a structure from the Materials Project or the Crystallography Open Database and relaxing it with the learned potential PET-OMat"}, "ground_state": {"method": "r²SCAN", "program": "dft", "energy_above_hull_meV_per_atom": 0, "magnetic_order": "none"}, "notes_on_the_results": {"notes": ["By Löwdin's projections in the DFT code, Pt1's d orbitals hold 9.01 electrons, and dxy + dx²−y² − (dxz + dyz)/2 − dz² is +0.02, with z along the axis of Vzz; Pt2's d orbitals hold 9.03 electrons, and dxy + dx²−y² − (dxz + dyz)/2 − dz² is +0.03, with z along the axis of Vzz. These counts move charge from anions to cations, so they compare only between sites with like neighbours, and to about 0.03 electron. A positive imbalance makes Vzz more positive, but uneven p orbitals, which aren't counted, often outweigh it.", "The gradient at Pt1 and Pt2 is what is left of large parts that cancel.", "At Sc, a coarser mesh of k-points may change the gradient by up to a quarter, or by 0.04 × 10²¹ V/m² where it is small.", "We haven't compared a gradient at Pt1 and Pt2 with measurement, so the known error doesn't cover it.", "Where the asymmetry is near 1, Vzz's sign and axis say little."]}, "run_times": {"this_property": ["r²SCAN single point with electric field gradients (12 atoms, 1,024 k-points): 86 s on 4 vCPUs (Intel Xeon).", "r²SCAN single point with electric field gradients on a coarser k-mesh as a check (12 atoms, 484 k-points): 26 s on 4 vCPUs (Intel Xeon).", "r²SCAN single point (12 atoms, 484 k-points): 37 s on 4 vCPUs (AMD EPYC).", "Together these used 9.9 vCPU-minutes."]}}